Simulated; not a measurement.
{"formula": "Rh2CuGe", "space_group": "Fm-3m", "property": "surface energy and work function", "of": {"face": "(1 0 0)", "termination": "half a plane of CuGe, with 2 Rh at 1.48 Å beneath it as cut"}, "method": {"name": "r²SCAN on a slab", "program": "dft", "known_error": "In our r²SCAN tests, work functions were 0.2 eV too low on average and up to 0.7 (37 faces of 16 crystals), and five elements' mean surface energies within 21% of measurement; compounds' are untested."}, "notes": ["The surface stress is rough: in our test on one face of a metal, it went from 0.8 to 1.9 N/m with the mesh and the thickness.", "The cut leaves half of one plane on each side, and a face that ends in a whole plane can have very different values.", "The cut breaks 22.7 Cu–Ge (2.97 Å), 22.7 Rh–Cu (2.57 Å), 22.7 Rh–Ge (2.57 Å) and 11.4 Rh–Rh (2.97 Å) bonds per nm², for the two new faces together.", "The slab is bare and stoichiometric. A learned potential (PET-OMat) chose its cut and starting positions, from which r²SCAN relaxed it. A reconstruction may have been missed, and no other thickness was tried."], "structure": {"cell": {"a": 5.932}, "sites": [["Rh", "8c", 0.25, 0.25, 0.25], ["Cu", "4a", 0, 0, 0], ["Ge", "4b", 0.5, 0.5, 0.5]], "relaxed_in": "r²SCAN", "starting_structure": "a calculated one from the Open Quantum Materials Database", "slab": {"atoms": 40, "thickness_A": 14.8, "surface_cell": {"a": 5.93, "b": 5.93, "gamma": 90.0}}}, "values": {"surface_energy_J_per_m2": 2.16, "work_function_eV": 4.57, "tensile_surface_stress_averaged_over_directions_N_per_m": 2.1, "outer_atoms_move_out_from_slab_middle_A": {"Cu": 0.0, "Ge": -0.31}}, "ground_state": {"method": "r²SCAN", "program": "dft", "energy_above_hull_meV_per_atom": 0, "magnetic_order": "none"}, "notes_on_the_results": {"notes": ["Another cut of this face gives 2.3 J/m², as the mean of its two sides.", "Another cut of this face gives 2.22 J/m²."]}, "run_times": {"this_property": ["The learned potential PET-OMat, first guess at the structure, which DFT may not use (4 atoms): 8 s on 4 vCPUs (AMD EPYC).", "The learned potential PET-OMat, screening and relaxations of candidate slabs, 3 runs (at most 112 atoms): from 27 s (1 face) to 47 s (7 faces) on 16 vCPUs, summing to 1.7 min.", "r²SCAN relaxation in a fixed cell, 7 runs (cell with vacuum): from 17 s (20 atoms, 81 k-points, 5 steps) to 51 s (40 atoms, 49 k-points, 5 steps) on 16 vCPUs, summing to 3.8 min.", "r²SCAN single point, 8 runs: from 20 s (20 atoms, 169 k-points, cell with vacuum) to 68 s (40 atoms, 100 k-points, cell with vacuum) on 16 vCPUs, summing to 6.2 min.", "r²SCAN single point, 4 runs: from 29 s (4 atoms, 3,211 k-points) to 66 s (8 atoms, 2,200 k-points) on 4 vCPUs, summing to 3.0 min.", "Together these used 3.3 vCPU-hours.", "These runs were for 7 cuts of its faces together."]}}